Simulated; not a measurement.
{"formula": "RbTaO3", "space_group": "C2/m", "property": "point defect", "of": {"defect": "interstitial Rb"}, "method": {"name": "r²SCAN supercell at one k-point, searched from several starting structures in PBEsol, corrected for its size, and set against HSE06's band edges", "program": "VASP 6.6.1, with our DFT code for the band edges and the permittivity, and pydefect 0.10.1 for the correction"}, "notes": ["Charges from +1 to −1 were calculated, in a supercell of 60 atoms whose images lie 9.6 Å apart. There, at one mean-value k-point, away from Γ, VASP relaxed six defect structures with PBEsol, and then, with r²SCAN, the best at each charge that the defect held. A relaxation stops, often at its first step in the second functional, once it is predicted to gain under 4 meV more in the first or 8 meV in the second, and that gain is counted. One that runs out of steps may have up to 50 meV left. The size correction (after Kumagai and Oba) uses a static permittivity of 8 to 22 by axis.", "Only its likeliest places were calculated, so a lower one may have been missed. Only the nearest neighbours are listed, so longer bonds may be left out. In such a compound of Ta, HSE06's gap may be too wide as well as too narrow, and the levels' depths err with it. The edges' error also passes into the formation energies of charged states, and of those with a shallow or localised carrier.", "The remaining notes are on the crystal's structure and ground state.", "In a wide-gap oxide of Ti, V, Nb, Ta, Mo or W, the gap in r²SCAN is typically 0 to 15% below the measured edge of absorption, by our tests."], "caution": "Some of these results are doubtful; see the notes after them.", "structure": {"cell": {"a": 9.614, "b": 8.52, "c": 8.169, "beta": 95.06}, "sites": [["Rb", "4g", 0, 0.234, 0], ["Rb", "4i", 0.3382, 0, 0.2608], ["Ta", "4h", 0, 0.1894, 0.5], ["Ta", "4i", 0.2604, 0, 0.6959], ["O", "4i", 0.1227, 0, 0.448], ["O", "4i", 0.3315, 0, 0.909], ["O", "8j", 0.1135, 0.34, 0.3977], ["O", "8j", 0.1197, 0.1672, 0.7111]], "relaxed_in": "r²SCAN", "starting_structure": "a measured one from the Crystallography Open Database"}, "values": {"host_band_gap_eV": 5.13, "stable_charges": [1, 0], "further_charges_may_be_stable": true, "transition_levels": [{"charges": "+1/0", "above_valence_band_eV": null, "below_conduction_band_eV": null}], "formation_energy_with_fermi_level_at_valence_band_top_eV": {"+1": -2.94, "0": null}, "formation_energy_with_fermi_level_in_mid_gap_eV": -0.37, "growth_for_these_energies": {"favours_the_defect": "most", "chemical_potentials_from_elements_at_0_K_eV": {"Rb": -0.4}, "in_equilibrium_with": ["elemental Ta", "solid Rb₈Ta₆O₁₉ from the Materials Project"]}, "opposite_growth": {"chemical_potentials_from_elements_at_0_K_eV": {"Rb": -2.54}, "in_equilibrium_with": ["O₂ gas at 1000 K and 1 bar", "solid Rb₃Ta₅O₁₄ from the Materials Project"], "adds_to_formation_energy_eV": 2.14}, "unpaired_electrons": {"+1": 0, "0": 1}}, "ground_state": {"method": "r²SCAN", "program": "our DFT code", "energy_above_hull_meV_per_atom": 0, "magnetic_order": "none"}, "notes_on_the_results": {"notes": ["Aligned by the mean electrostatic potential, HSE06's valence-band top lies 0.73 eV below r²SCAN's, and its conduction-band bottom 0.31 eV above r²SCAN's, whose gap is 4.10 eV with the supercell's settings. These values leave out spin–orbit coupling, which narrows the ground state's gap by 0.03 eV. Unless it is said below, a deep level stays put while those edges move, so its depth changes by that edge's shift.", "It isn't known whether the defect can turn negative.", "At a charge of +1, it has 7 O at 2.76 to 3.31 Å and 2 Rb at 3.00 to 3.06 Å, and one Rb atom has moved 1.5 Å away from it. At a charge of 0 the defect has the localised electron. 44% of its orbital is on one Ta, with 34% in all on three more Ta, up to 5.7 Å away. The first Ta's 6 bonds to O, of 1.83 to 2.25 Å, lengthen by between 0.01 and 0.08 Å.", "From its element at 0 K, whatever else that would form, it costs 0.40 eV less.", "The following capture's numbers are only for information, and aren't settled, since the energy of one of its two charges isn't. At a charge of 0 the defect can capture a hole from the valence-band top, which frees 4.58 eV. The atoms then move, by 1.6 amu^½ Å in mass-weighted distance, and give 0.62 eV to phonons, so the emission peaks at 3.96 eV. Of that relaxation, 0.33 eV is the correction for the cell's size, mostly for the ions' polarisation beyond it. The motion and its forces are only those within the cell. By the forces that set off that motion, the phonons' mean energy is 80 meV, and so the Huang–Rhys factor is 7.8. That makes the band 0.53 eV wide at half its height in the cold, and 0.55 eV at 300 K. The two states' parabolas cross 6.3 eV up, which is the classical barrier to capture without light. Any error in HSE06's gap passes into these energies.", "At a charge of 0 the electron is loosely trapped. In our tests such ones came out up to 1.1 eV deeper than in HSE06, so that charge's energy and levels aren't settled.", "These numbers aren't settled, and are only for information. With the Fermi level at the valence-band top, the formation energy came out at 1.64 eV at a charge of 0. A localised carrier's energy is from an orbital of the distorted cell without it, and moves with its band edge from r²SCAN to HSE06. Counted from the valence-band top, the runs put the level (+1/0) at 4.58 eV.", "O₂ is taken as no richer than at 1000 K and 1 bar, and all else is at 0 K. With the Fermi level less than 2.94 eV above the valence-band top its energy is below zero, so it would form until it had pushed the Fermi level back."], "on_the_method": {"known_error": "This sort of defect wasn't checked systematically, but donors' levels deeper than 0.1 eV were 0.4 eV from measured ones on average, and anion vacancies' 0.6 eV; formation energies were 0.5 eV off for Schottky and Frenkel pairs, nearly all in halides, and a like calculation of neutral oxygen vacancies was 0.8 eV off."}}, "run_times": {"this_property": ["Our DFT code, r²SCAN single point (20 atoms, 32 k-points): 14 s on 4 vCPUs (Intel Xeon 6975P-C).", "Our DFT code, HSE06 single point with band energies (20 atoms, 18 k-points, bands at 4 k-points): 80 s on 16 vCPUs (AMD EPYC).", "Our DFT code, r²SCAN single point with band energies (20 atoms, 75 k-points, bands at 4 k-points): 17 s on 4 vCPUs (Intel Xeon Platinum 8488C).", "Our DFT code, r²SCAN DFPT Γ-point phonons, permittivity and Born charges with their ground state (20 atoms, 32 k-points, further k-points of its own for the field's response): 31 s on 16 vCPUs (AMD EPYC).", "pydefect, finite-size charge corrections, 13 runs: 2 to 5 s each on 4 vCPUs (AMD EPYC), summing to 39 s.", "Its runs, timed or not, include those on the perfect crystal, and any on an element, but not those behind its hull of competing phases."]}}